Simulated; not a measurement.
{"formula": "Cu3Al2Se6", "space_group": "I-42d", "property": "Bader charges", "method": {"name": "r²SCAN, with Bader's analysis of the density", "program": "our DFT code", "known_error": "In our tests on over 100 crystals, our DFT code's and VASP's mean charges of an element differed by 0.01 e in the median, and by about 0.3 e at most, in perchlorates, where our DFT code's match a calculation with all the electrons."}, "notes": ["Sites are numbered by element in the order of the structure's list, and are given only where an element's atoms differ by 0.05 e or more.", "A Bader charge is not an oxidation state: in a salt it's usually smaller, and in an alloy it also counts how the atoms share the space.", "Our own script averages the atoms' charges, and gives any maximum of the density on a bond between two like atoms of a non-metal or metalloid to those atoms.", "Electrons between the atoms, as in an electride, count as an atom's unless the density has a maximum there."], "values": {"mean_charges_e": {"Cu": 0.49, "Al": 2.19, "Se": -0.98}, "charges_of_unlike_sites_e": {"Se1": -1.18, "Se2": -0.88}, "mean_basin_volumes_Å3": {"Cu": 14.4, "Al": 6.5, "Se": 31.4}}, "structure": {"cell": {"a": 5.44, "c": 33.046}, "sites": [["Cu", "4a", 0, 0, 0], ["Cu", "8c", 0, 0, 0.3312], ["Al", "8c", 0, 0, 0.1698], ["Se", "8d", 0.2539, 0.25, 0.125], ["Se", "16e", 0.2375, 0.7433, 0.7106]], "relaxed_in": "r²SCAN", "starting_structure": "a calculated one from the Materials Project"}, "ground_state": {"method": "r²SCAN", "program": "our DFT code", "energy_above_hull_meV_per_atom": 92, "magnetic_order": "none"}, "run_times": {"this_property": ["Our DFT code, r²SCAN single point with Bader charges (22 atoms, 243 k-points): 48 s on 16 vCPUs (Intel Xeon)."]}}